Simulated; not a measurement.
{"formula": "Ba2BiRuO6", "space_group": "Fm-3m", "property": "magnetic ground state among collinear orders", "method": {"name": "r²SCAN", "program": "dft", "known_error": "On insulators without a U in our tests, it told rightly whether a magnet has a net moment or is an antiferromagnet in 124 of 135, missed measured ordered moments by 0.4 μB on average, and gave an order to 9 of 22 that really have none. Its competing phases and elements may have used one too. Put on one zero, their energies agreed within 0.13 meV per atom in nine of ten, but about one magnetic run in fifty ended in another state."}, "notes": ["The moments are spins alone, and a site's is that within a sphere whose radius is about 0.4 of its atom's shortest bond. That holds only a third to three quarters of a 4d or 5d ion's spin.", "The values with spin–orbit coupling rest on a further run, with no atom moved and the spins started along c. All the others leave it out.", "With spin–orbit coupling a gap in r²SCAN is usually too narrow, so it needn't be nearer the real one than the gap without.", "The magnetic orders were compared without spin–orbit coupling, which is strong on Ru, and can change which is lowest."], "caution": "Some of these results are doubtful; see the notes after them.", "structure": {"cell": {"a": 8.487}, "sites": [["Ba", "8c", 0.25, 0.25, 0.25], ["Bi", "4a", 0, 0, 0], ["Ru", "4b", 0.5, 0.5, 0.5], ["O", "24e", 0.2691, 0, 0]], "relaxed_in": "r²SCAN", "starting_structure": "a calculated one from the Alexandria database"}, "values": {"magnetic_order": "antiferromagnetic", "kind_of_order_is_decided_in_this_method": true, "net_moment_μB_per_formula_unit": 0.0, "site_moments_μB": {"Ru": [1.64, -1.64], "O": [0.1, -0.1]}, "with_spin_orbit": {"sizes_of_spin_moments_μB": {"Ru": 1.63}}, "without_it_on_the_same_k_points": {"sizes_of_spin_moments_μB": {"Ru": 1.64}}, "list_of_orders": [{"order": "the ground state's order (spins opposed in 2/3 of the Ru–Ru pairs at 6.00 Å)", "energy_meV_per_magnetic_atom": -24}, {"order": "spins opposed in half of the Ru–Ru pairs at 6.00 Å", "energy_meV_per_magnetic_atom": -21}, {"order": "parallel spins", "energy_meV_per_magnetic_atom": 0}, {"order": "no moments", "energy_meV_per_magnetic_atom": 1131}]}, "ground_state": {"method": "r²SCAN", "program": "dft", "energy_above_hull_meV_per_atom": 0}, "notes_on_the_results": {"notes": ["By their coarse meshes of k-points, the list's energies can be several meV off.", "Spins are opposed in 2/3 of the Ru–Ru pairs at 6.00 Å and in none at 8.49 Å. The spins form alternating (100) layers, 4.2 Å apart. With its spins parallel, the net moment is 3.00 μB per formula unit, which counts the spin outside the spheres too.", "This is the lowest state found from four collinear starts. The list's distances and energies, per Ru, are from rougher runs with fewer k-points, on the structure relaxed from parallel spins. With the full k-points, and relaxed only where that promised a gain, this state lies 24 meV per Ru below parallel spins. Relaxing this order promised next to no gain, so its structure is the one to which the parallel start relaxed. In the list, the state at +1131 is a metal.", "Without a U, the gap in r²SCAN of a compound with moments on an open d shell can be several times too narrow."]}}